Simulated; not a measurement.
{"formula": "La5Sc4Ga4", "space_group": "I4/m", "property": "orbital make-up of the electronic states", "method": {"name": "r²SCAN, with Löwdin's projections of the states", "program": "our DFT code", "known_error": "In our tests on 61 crystals, our DFT code and VASP agreed within 0.05 eV on a centre and 1 point on a share nine times in ten, but another choice of orbitals often changes a share by 10 to 60% of itself, and typically moves a centre by 0.1 eV, or by 0.3 for an early metal's d and 0.7 for a metal's p."}, "notes": ["Our DFT code projects the states on free atoms' orbitals, made orthogonal by Löwdin's method, and our own script averages over energy, so counts and shares are approximate.", "A shell's centre is the mean energy of the middle 80% of its filled states, over all its element's atoms, and its marks are the means around their 10% and 90% points. Its count includes its share of the bonds, so a formally empty shell has one too.", "Energies are from the Fermi level, and states are counted down to −12 eV, or −17 for La 5d, Sc 3d, Ga 4s and Ga 4p. A shell may have gaps between its marks, so its centre is a mean and needn't be a level. Weight in a distant band can pull a mark far out, and the centre too.", "Densities of states are of both spins, and are converged to about 5%, except beside narrow peaks and in dips. Those at the Fermi level are averaged over about 0.1 eV, so beside a steep edge they take in its tail.", "The rest of the states lies in shells that aren't named, such as most elements' outer s, or in no orbital, as between the atoms. Most metals' empty p shells aren't projected on, so their neighbours' counts and shares take in part of that weight.", "The d shells of La and Sc are wide enough to take in part of the neighbours' states, so their weight in the filled states and at the Fermi level can be too high.", "The f shell of La is empty in the free atom, so its count is mixed in from other states, and its weight in the filled states and at the Fermi level depends much on the projection.", "The remaining notes are on the crystal's structure and ground state.", "r²SCAN can give a metal moments that are too large, or that the real one lacks, and can choose the wrong order."], "caution": "The crystal's structure or ground state is in some doubt; see the notes after the results.", "structure": {"cell": {"a": 12.571, "c": 4.575}, "sites": [["La", "2a", 0, 0, 0], ["La", "8h", 0.2965, 0.3664, 0], ["Sc", "8h", 0.1043, 0.5788, 0], ["Ga", "8h", 0.0569, 0.2587, 0]], "relaxed_in": "r²SCAN", "starting_structure": "a calculated one from the Alexandria database"}, "values": {"filled_shells": {"La 5d": {"electrons_per_atom": 2.1, "centre_eV": -1.25, "lower_mark_eV": -4.4, "upper_mark_eV": -0.3}, "La 4f": {"electrons_per_atom": 0.1, "centre_eV": -0.82, "lower_mark_eV": -2.8, "upper_mark_eV": -0.2}, "Sc 3d": {"electrons_per_atom": 1.7, "centre_eV": -1.13, "lower_mark_eV": -3.5, "upper_mark_eV": -0.3}, "Ga 4s": {"electrons_per_atom": 1.2, "centre_eV": -5.98, "lower_mark_eV": -6.5, "upper_mark_eV": -4.5}, "Ga 4p": {"electrons_per_atom": 2.5, "centre_eV": -1.31, "lower_mark_eV": -2.6, "upper_mark_eV": -0.5}}, "states_at_the_fermi_level_per_eV_per_atom": 0.8, "mean_states_per_eV_per_atom_in_ranges_from_the_fermi_level": {"−1.5 to 0 eV": 1.06, "−0.3 to 0 eV": 0.68, "0 to 0.3 eV": 1.11, "0 to 1.5 eV": 1.25}, "shares_at_the_fermi_level_percent": {"La 5d": 47, "Sc 3d": 27, "Ga 4p": 12, "La 4f": 4, "Ga 4s": 1, "the rest": 9}, "states_at_the_fermi_level_per_eV_per_atom_of_its_element": {"La 5d": 0.97, "La 4f": 0.083, "Sc 3d": 0.69, "Ga 4s": 0.021, "Ga 4p": 0.32}}, "ground_state": {"method": "r²SCAN", "program": "our DFT code", "energy_above_hull_meV_per_atom": 51, "magnetic_order": "ferromagnetic", "kind_of_order_is_decided_in_this_method": false}, "notes_on_the_results": {"notes": ["Within 1.5 eV of the Fermi level the density of states, per eV and atom and averaged over about 0.1 eV, is highest (1.62) at +0.70 eV. Within 1.5 eV of the Fermi level it is lowest (0.61) at −0.10 eV.", "The remaining notes are on the crystal's structure and ground state.", "The magnetic order is undecided, since the lowest states are too close to rank with confidence."]}, "run_times": {"this_property": ["Our DFT code, r²SCAN single point with density of states (13 atoms, 8×8×8 k-mesh, 15×15×15 k-mesh for the density of states, spin-polarised): 4.0 min on 16 vCPUs (AMD EPYC)."]}}